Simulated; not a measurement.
{"formula": "Na2TlAgCl6", "space_group": "R3", "property": "refractive index and optical absorption", "method": {"name": "r²SCAN+rVV10 by independent particles, moved to HSE06's gap, without excitons, local fields, phonons or spin–orbit coupling", "program": "dft", "known_error": "In our tests on 54 crystals with direct gaps over 1.2 eV, it missed the refractive index measured below the gap by 3% on average, while Abbe numbers were about a quarter too high, and absorption near the edge was often only half the measured."}, "notes": ["If p, d or f levels of Tl form a band edge, spin–orbit coupling mixes them, which can brighten a weak or forbidden transition, though not one that parity forbids.", "The onsets share the error of HSE06's gap. In our tests on 80 compounds of Cu or Ag, HSE06 missed the measured gap by 0.35 eV on average, and was usually too narrow.", "In our tests on five halides of Tl or Pb, HSE06's gap with the coupling was 0.4 to 1.0 eV narrower than the measured one.", "Coordinates of k are in the reciprocal axes of the conventional cell.", "The remaining notes are on the crystal's structure and ground state.", "r²SCAN+rVV10 puts Cu's and Ag's filled d levels too high, so such a compound's gap is typically 1 to 2 eV too narrow, and can close."], "caution": "Some of these results are doubtful; see the notes after them.", "values": {"refractive_index_at_long_wavelengths": 1.99, "electronic_permittivity": 3.94, "refractive_index_at_589_nm": 2.24, "refractive_index_at_589_nm_by_polarisation": {"across c": 2.21, "along c": 2.3}, "birefringence_at_long_wavelengths": 0.029, "birefringence_at_589_nm": 0.089, "abbe_number": null, "onset_of_direct_absorption_at_1_per_μm_eV": 2.19, "onset_above_band_gap_eV": 0.2, "onset_of_direct_absorption_at_10_per_μm_eV": 2.67, "direct_absorption_at_589_nm_per_μm": 0.45, "efficiency_of_an_ideal_solar_cell_0.5_μm_thick_by_direct_absorption_percent": 17.6}, "structure": {"cell": {"a": 6.831, "c": 18.25}, "sites": [["Na", "3a", 0, 0, 0], ["Na", "3a", 0, 0, 0.4936], ["Tl", "3a", 0, 0, 0.6922], ["Ag", "3a", 0, 0, 0.1994], ["Cl", "9b", 0.0372, 0.6791, 0.268], ["Cl", "9b", 0.0394, 0.3399, 0.7678]], "relaxed_in": "r²SCAN+rVV10", "starting_structure": "a calculated one from the Alexandria database"}, "ground_state": {"method": "r²SCAN+rVV10", "program": "dft", "energy_above_hull_meV_per_atom": 0, "magnetic_order": "none"}, "notes_on_the_results": {"notes": ["Every transition is moved up by 0.83 eV, which makes the least direct gap 1.99 eV, as in HSE06. That is also its band gap.", "The transition across r²SCAN+rVV10's least direct gap, at a point near k = (0, 0, 0.04), is forbidden or nearly so: its Kane energy 2|p|²/m is under 0.01 eV. The first transition at that point whose mean Kane energy is 1 eV or more lies 1.25 eV higher.", "The polarisations' onsets lie close together: their spread, from where one reaches 1 per μm to where all do, is 0.02 eV.", "Up to 9 eV, the mean ε₂, smoothed by 0.1 eV, has peaks of 4.6 at 3.0 eV, 2.0 at 4.4 eV, 3.0 at 6.4 eV and 3.1 at 7.7 eV.", "Light of 589 nm lies above the direct gap, so the index there is the real part of a complex one, which we haven't tested and which can change fast with the wavelength. The mean index rises by 0.3384 from 656 to 486 nm, for an Abbe number of 3.7, which doesn't count, since the crystal absorbs at or near those wavelengths.", "Sunlight (AM1.5G) offers 14.9 mA/cm² above the band gap of 1.99 eV, of which a film 500 nm thick on a mirror, with no reflection at its front, absorbs 11.4. With only the radiative loss of a perfect absorber with that gap, a film's efficiency would be 17.6%."]}, "run_times": {"this_property": ["HSE06 single point with band energies (10 atoms, 4×4×4 k-mesh, bands at 1 k-point): 26 s on 16 vCPUs (AMD EPYC).", "r²SCAN+rVV10 single point with independent-particle optics (10 atoms, 4×4×4 k-mesh, 92 bands, k·p interpolation between the k-points): 19 s on 4 vCPUs (AMD EPYC).", "r²SCAN+rVV10 single point with independent-particle optics (10 atoms, 4×4×4 k-mesh, 1 k-point for the optics, 16 empty bands): 31 s on 4 vCPUs (AMD EPYC).", "Together these used 10 vCPU-minutes."]}}